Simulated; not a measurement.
{"formula": "CaFeCoSi2", "space_group": "I-4m2", "property": "Bader charges", "method": {"name": "r²SCAN, with Bader's analysis of the density", "program": "our DFT code", "known_error": "In our tests on over 100 crystals, our DFT code's and VASP's mean charges of an element differed by 0.01 e in the median, and by about 0.3 e at most, in perchlorates, where our DFT code's match a calculation with all the electrons."}, "notes": ["A Bader charge is not an oxidation state: in a salt it's usually smaller, and in an alloy it also counts how the atoms share the space.", "Our own script averages the atoms' charges, and gives any maximum of the density on a bond between two like atoms of a non-metal or metalloid to those atoms.", "Electrons between the atoms, as in an electride, count as an atom's unless the density has a maximum there.", "The remaining notes are on the crystal's structure and ground state.", "r²SCAN puts the magnetic metals Cr, Fe and Co too low in energy beside many of their compounds, so one that has been made can seem unstable, most of all where that element is among its competing phases.", "r²SCAN can give a metal moments that are too large, or that the real one lacks, and can choose the wrong order."], "caution": "The crystal's structure or ground state is in some doubt; see the notes after the results.", "values": {"mean_charges_e": {"Ca": 1.38, "Fe": -0.27, "Co": -0.57, "Si": -0.27}, "mean_basin_volumes_Å3": {"Ca": 12.4, "Fe": 14.0, "Co": 14.7, "Si": 17.3}}, "structure": {"cell": {"a": 3.921, "c": 9.856}, "sites": [["Ca", "2a", 0, 0, 0], ["Fe", "2c", 0, 0.5, 0.25], ["Co", "2d", 0, 0.5, 0.75], ["Si", "4e", 0, 0, 0.3662]], "relaxed_in": "r²SCAN", "starting_structure": "a calculated one from the Alexandria database"}, "ground_state": {"method": "r²SCAN", "program": "our DFT code", "energy_above_hull_meV_per_atom": 54, "magnetic_order": "antiferromagnetic", "kind_of_order_is_decided_in_this_method": false}, "notes_on_the_results": {"notes": ["The remaining notes are on the crystal's structure and ground state.", "The magnetic order is undecided, since the lowest states are too close to rank with confidence.", "In its magnetic order, a distortion strains the crystal by up to 0.3%, which is averaged out in the structure that is given."]}, "run_times": {"this_property": ["Our DFT code, r²SCAN single point with Bader charges (10 atoms, 588 k-points, spin-polarised): 50 s on 16 vCPUs (AMD EPYC)."]}}